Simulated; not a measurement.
{"formula": "MgTaV2O6", "space_group": "P1", "property": "band gap", "method": {"name": "HSE06, without phonons or spin–orbit coupling, but for the values that name the coupling", "program": "dft", "known_error": "In our tests on seven magnetic oxides of Ti or V, HSE06's gap was 0.9 to 2.2 eV wider than the measured one."}, "notes": ["Whether the gap is direct is judged in the zone of the magnetic cell, which is twice as large as the crystal's primitive cell and folds its bands.", "HSE06 can hold up moments and open a false gap in a compound that is really a metal, as many with one d electron or a mixed valence are.", "That is with the moments along c, and is only an estimate, since a magnet's band edges may be other states in the two methods.", "The remaining notes are on the crystal's structure and ground state.", "r²SCAN+U can choose the wrong magnetic order, or give one to a crystal that really has none.", "With a U, an order of the d orbitals can distort a crystal far more than it really does."], "caution": "The crystal's structure or ground state is in some doubt; see the notes after the results.", "values": {"band_gap_eV": 1.46, "gap_type": "indirect", "least_direct_gap_eV": 1.57, "band_gap_with_spin_orbit_eV": 1.45, "sizes_of_the_largest_moments_within_atomic_spheres_μB": {"V": 2.08}}, "structure": {"cell": {"a": 5.128, "b": 5.149, "c": 5.522, "alpha": 62.7, "beta": 89.69, "gamma": 60.25}, "sites": [["Mg", "1a", 0, 0, 0], ["Ta", "1a", 0.502, 0.9885, 0.5125], ["V", "1a", 0.2045, 0.5867, 0.6146], ["V", "1a", 0.7043, 0.5929, 0.1075], ["O", "1a", 0.121, 0.0919, 0.3179], ["O", "1a", 0.3077, 0.0791, 0.8108], ["O", "1a", 0.4287, 0.455, 0.3192], ["O", "1a", 0.6128, 0.4913, 0.8163], ["O", "1a", 0.7902, 0.785, 0.3194], ["O", "1a", 0.897, 0.7876, 0.8185]], "relaxed_in": "r²SCAN+U (U = 1 eV on V)", "starting_structure": "a calculated one from the Alexandria database"}, "ground_state": {"method": "r²SCAN+U", "program": "dft", "energy_above_hull_meV_per_atom": 32, "band_gap_eV": 0.58, "band_gap_with_spin_orbit_eV": 0.57, "magnetic_order": "antiferromagnetic"}, "notes_on_the_results": {"notes": ["The gap with spin–orbit coupling is HSE06's, less the 0.01 eV that the coupling takes from the gap in r²SCAN+U on this structure.", "The remaining notes are on the crystal's structure and ground state.", "The crystal's relaxation began in space group R3 with 10 atoms in the primitive cell, and didn't keep that symmetry.", "Against the structure on which the magnetic orders were first compared, the lowest one's relaxation strains the crystal by up to 1.1%."]}, "run_times": {"this_property": ["HSE06 single point with band energies (20 atoms, 32 k-points, bands at 2 k-points, spin-polarised): 60 s on 16 vCPUs (AMD EPYC)."]}}